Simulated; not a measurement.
{"formula": "La4NiBi2", "space_group": "I4/mmm", "property": "relaxed structure and formation energy", "method": {"name": "r²SCAN+rVV10", "program": "our DFT code"}, "notes": ["A learned potential took the relaxation's first steps, and DFT finished it. No distortion of lower symmetry was looked for, except any that an order of spins or orbitals brings, so the crystal may be unstable against one.", "The values with spin–orbit coupling rest on a further run, with no atom moved. All the others leave it out. In our tests on six compounds, our DFT code and VASP differed by 0.01 eV per atom on average in the coupling's effect on the formation energy.", "The hull is built from a list of measured and predicted phases of these elements, in the same method. Most of those were relaxed by a learned potential and then loosely by DFT, which in a few left the potential's cell as it was.", "In our tests the cohesive energies of 22 transition metals missed by 0.4 eV per atom on average, and a compound carries its elements' errors in proportion.", "Without spin–orbit coupling, which lowers free atoms of Tl, Pb, Bi and Po, the cohesive energy is too high.", "The states at the Fermi level are averaged over about 0.1 eV.", "A label such as La1 counts that element's sites, in the structure's order.", "The formation energy is relative to double hcp La, ferromagnetic fcc Ni and rhombohedral Bi.", "Our list of phases has no other structure of this formula, so none was compared."], "structure": {"cell": {"a": 5.061, "c": 17.795}, "sites": [["La", "4c", 0, 0.5, 0], ["La", "4e", 0, 0, 0.1723], ["Ni", "2a", 0, 0, 0], ["Bi", "4e", 0, 0, 0.3602]], "relaxed_in": "r²SCAN+rVV10", "before_relaxation": {"source": "a calculated one from the Alexandria database", "space_group": "I4/mmm", "cell": {"a": 5.133, "c": 17.793}, "sites": [["La", "4c", 0, 0.5, 0], ["La", "4e", 0, 0, 0.1722], ["Ni", "2a", 0, 0, 0], ["Bi", "4e", 0, 0, 0.3607]]}}, "values": {"formation_energy_eV_per_atom": -0.791, "energy_above_hull_meV_per_atom": 68, "cohesive_energy_eV_per_atom": 4.64, "band_gap_eV": 0.0, "states_at_fermi_level_per_eV_per_atom": 0.84, "unenhanced_sommerfeld_coefficient_mJ_per_K2_per_mol_of_atoms": 1.97, "density_g_per_cm3": 7.52, "volume_Å3_per_atom": 32.56, "magnetic_order": "none", "formation_energy_with_spin_orbit_eV_per_atom": -0.774, "band_gap_with_spin_orbit_eV": 0.0, "states_at_fermi_level_with_spin_orbit_per_eV_per_atom": 0.83, "dimensions_of_bonding": 3, "is_polar": false, "nearest_neighbours_Å": {"La–Ni": 2.53, "La–Bi": 3.34}, "neighbours": {"La1": "2 Ni at 2.53 Å (180° apart), 4 Bi at 3.55 Å and 8 La (4 at 3.58 and 4 at 3.98 Å)", "La2": "1 Ni at 3.07 Å, 5 Bi (1 at 3.34 and 4 at 3.63 Å) and 4 La at 3.98 Å", "Ni": "6 La (4 at 2.53 and 2 at 3.07 Å) [octahedron, uneven bonds]", "Bi": "9 La (1 at 3.34, 4 at 3.55 and 4 at 3.63 Å)"}, "lowest_mixture_of_other_formulas": [{"formula": "La3NiBi", "space_group": "Pnma", "share_of_atoms": 0.714, "formation_energy_eV_per_atom": -0.68, "structure_is_by_analogy": true}, {"formula": "LaBi", "space_group": "Fm-3m", "share_of_atoms": 0.286, "formation_energy_eV_per_atom": -1.305, "structure_is_from": "the Materials Project"}], "energy_above_that_mixture_meV_per_atom": 68}, "notes_on_the_results": {"notes": ["No lower state came from starting with parallel or opposed spins."], "on_the_method": {"known_error": "On compounds with a large volume per atom in our tests, it missed measured formation enthalpies by 0.06 eV per atom and volumes by 1.7% on average. Its competing phases and elements may have used any of our builds. Put on one zero, their energies agreed within 0.13 meV per atom in nine of ten, but about one magnetic run in fifty ended in another state."}}, "run_times": {"relaxation_and_ground_state": ["The learned potential PET-OMat, first guess at the structure, which DFT may not use (7 atoms): 11 s on 4 vCPUs (AMD EPYC).", "Our DFT code, r²SCAN+rVV10 single point, 8 runs (7 atoms): from 5 s (144 k-points, light settings) to 19 s (75 k-points, spin-polarised) on 4 vCPUs (AMD EPYC), summing to 82 s.", "Our DFT code, r²SCAN+rVV10 single point, 4 runs (14 atoms, 72 k-points, spin-polarised, light settings): 11 to 18 s each on 16 vCPUs (AMD EPYC), summing to 56 s.", "Our DFT code, r²SCAN+rVV10 relaxation (7 atoms, 200 k-points, 5 steps): 8 s on 16 vCPUs (AMD EPYC).", "Our DFT code, r²SCAN+rVV10 single point with band energies (7 atoms, 243 k-points, bands at 111 k-points): 8 s on 16 vCPUs (Intel Xeon).", "Our DFT code, r²SCAN+rVV10 single point with density of states (7 atoms, 147 k-points, 1,176-point k-mesh for the density of states): 8 s on 16 vCPUs (AMD EPYC).", "Our DFT code, r²SCAN+rVV10+SOC single point with density of states (7 atoms, 147 k-points, 1,176-point k-mesh for the density of states): 22 s on 16 vCPUs (AMD EPYC).", "Together these used 33 vCPU-minutes."]}}